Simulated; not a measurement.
{"formula": "La3Zn2Ge4", "space_group": "C2/m", "property": "Bader charges", "method": {"name": "r²SCAN, with Bader's analysis of the density", "program": "our DFT code", "known_error": "In our tests on over 100 crystals, our DFT code's and VASP's mean charges of an element differed by 0.01 e in the median, and by about 0.3 e at most, in perchlorates, where our DFT code's match a calculation with all the electrons."}, "notes": ["Sites are numbered by element in the order of the structure's list, and are given only where an element's atoms differ by 0.05 e or more.", "A Bader charge is not an oxidation state: in a salt it's usually smaller, and in an alloy it also counts how the atoms share the space.", "Our own script averages the atoms' charges, and gives any maximum of the density on a bond between two like atoms of a non-metal or metalloid to those atoms.", "Electrons between the atoms, as in an electride, count as an atom's unless the density has a maximum there."], "caution": "The crystal's structure or ground state is in some doubt; see the notes after the results.", "structure": {"cell": {"a": 11.702, "b": 4.282, "c": 8.802, "beta": 111.03}, "sites": [["La", "2a", 0, 0, 0], ["La", "4i", 0.3825, 0, 0.3166], ["Zn", "4i", 0.3129, 0, 0.6655], ["Ge", "4i", 0.1027, 0, 0.3927], ["Ge", "4i", 0.2828, 0, 0.9439]], "relaxed_in": "r²SCAN", "starting_structure": "a calculated one from the Alexandria database"}, "values": {"mean_charges_e": {"La": 1.41, "Zn": -0.01, "Ge": -1.05}, "charges_of_unlike_sites_e": {"La1": 1.46, "La2": 1.38, "Ge1": -1.15, "Ge2": -0.96}, "mean_basin_volumes_Å3": {"La": 23.3, "Zn": 16.7, "Ge": 25.6}}, "ground_state": {"method": "r²SCAN", "program": "our DFT code", "energy_above_hull_meV_per_atom": 53, "magnetic_order": "none"}, "notes_on_the_results": {"notes": ["The remaining notes are on the crystal's structure and ground state.", "The crystal lies 53 meV per atom above another structure of this formula, one from Alexandria in space group C2/m too but with its atoms arranged differently."]}, "run_times": {"this_property": ["Our DFT code, r²SCAN single point with Bader charges (9 atoms, 480 k-points): 12 s on 16 vCPUs (AMD EPYC)."]}}